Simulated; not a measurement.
{"formula": "CaY3Mg4", "space_group": "P4/mmm", "property": "plasma frequency and Fermi velocity", "method": {"name": "r²SCAN", "program": "The DFT code and BoltzTraP2 26.3.1", "known_error": "In our tests on 28 metals, its plasma frequencies missed the measured ones by 13% in the median and were mostly too high, most of all in the magnets Fe and FeSn, at 1.7 and 2.6 times the measured."}, "notes": ["BoltzTraP2 interpolated the bands from 585 irreducible k-points. The sums over the Fermi surface are at 300 K, without spin–orbit coupling. The plasma frequency is Drude's, unscreened. All electrons are taken to have one mean free path λ, which isn't calculated. Correlations that make electrons heavier are left out.", "These are the figures of the magnetic order that is given, and can change much with that order."], "caution": "The crystal's structure or ground state is in some doubt; see the notes after the results.", "values": {"plasma_frequency_eV": 3.23, "rms_fermi_velocity_1e5_m_per_s": 4.12, "resistivity_times_mean_free_path_1e-16_ohm_m2": 21.0, "lowest_plasma_frequency_eV": 3.06, "highest_plasma_frequency_eV": 3.55, "resistivity_times_mean_free_path_along_best_axis_1e-16_ohm_m2": 17.7, "resistivity_times_mean_free_path_along_worst_axis_1e-16_ohm_m2": 23.2, "spin_polarisation_of_current_percent": 12}, "structure": {"cell": {"a": 5.437, "c": 7.717}, "sites": [["Ca", "1a", 0, 0, 0], ["Y", "1b", 0, 0, 0.5], ["Y", "1c", 0.5, 0.5, 0], ["Y", "1d", 0.5, 0.5, 0.5], ["Mg", "4i", 0, 0.5, 0.2555]], "relaxed_in": "r²SCAN", "starting_structure": "a calculated one from the Alexandria database"}, "ground_state": {"method": "r²SCAN", "program": "dft", "energy_above_hull_meV_per_atom": 12, "magnetic_order": "ferromagnetic", "kind_of_order_is_decided_in_this_method": false}, "notes_on_the_results": {"notes": ["The plasma frequency is 3.06 eV in the ab plane and 3.55 along c, with a root mean square of 3.23.", "The resistivity times λ is 23.2 × 10⁻¹⁶ Ω m² in the ab plane and 17.7 along c, with a harmonic mean of 21.0.", "The mean plasma frequency is 2.42 eV for the majority spin and 2.14 eV for the minority spin, which add in squares. In these sums the two spins have 0.32 and 0.35 states per eV and atom, with root-mean-square velocities of 4.45 and 3.79 × 10⁵ m/s. With one relaxation time, the current's spin polarisation is 12%, in favour of the majority spin.", "The remaining notes are on the crystal's structure and ground state.", "The magnetic order is undecided, since a rougher run with opposed spins, which are slight within the atomic spheres, ended near or below parallel spins and wasn't followed up. DFT often gives a metal weak moments that the real one lacks, so this one's may not be real."]}, "run_times": {"this_property": ["r²SCAN single point with band energies, 7 runs (8 atoms, 392 k-points, spin-polarised): from 12 s (bands at 48 k-points) to 23 s (bands at 585 k-points) on 16 vCPUs (AMD EPYC), summing to 2.1 min.", "BoltzTraP2, band interpolation and Boltzmann transport, 4 runs (8 atoms, 16 bands): from 4 s (48 irreducible k-points) to 8 s (585 irreducible k-points) on 4 vCPUs (AMD EPYC), summing to 23 s.", "Together these used 36 vCPU-minutes."]}}